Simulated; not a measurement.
{"formula": "KO3", "space_group": "I4/mcm", "property": "surface energy and band edges", "of": {"face": "(1 1 0)", "termination": "half a plane of K, with O at 0.36 Å beneath it as cut"}, "method": {"name": "r²SCAN on a slab, with HSE06 for the band edges that are marked so", "program": "dft", "known_error": "Magnets with a gap are untested, and on ten faces of other crystals ionisation energies were on average 0.8 eV too low in r²SCAN and 0.4 eV off in HSE06, and up to 1.7 and 1.1 too low."}, "notes": ["The slab was started in the crystal's magnetic order, and no other was tried at the face.", "The cut leaves half of one plane on each side, and a face that ends in a whole plane can have very different values.", "The cut breaks 18.6 K–O (2.84 Å) bonds per nm², for the two new faces together.", "The slab's atoms weren't shaken in DFT, so any distortion that orders the orbitals at the face may have been missed. In our tests with a U on six faces whose ions have a choice of orbitals, shaking lowered two surface energies, by 12 and 23%.", "The slab is bare and stoichiometric. A learned potential (PET-OMat) chose its cut and starting positions, from which r²SCAN relaxed it, with its middle held. A reconstruction may have been missed.", "The remaining notes are on the crystal's structure and ground state.", "Where the moments lie on non-metals, the gap in r²SCAN can be far narrower than a hybrid functional's.", "r²SCAN can choose the wrong magnetic order, or give one to a crystal that really has none."], "values": {"surface_energy_J_per_m2": 0.28, "ionisation_energy_eV": 4.33, "electron_affinity_eV": 2.61, "ionisation_energy_hse06_eV": 5.39, "electron_affinity_hse06_eV": 2.03, "gap_at_face_eV": 1.73, "tensile_surface_stress_averaged_over_directions_N_per_m": -0.3, "outer_atoms_move_out_from_slab_middle_A": {"K": -0.32}}, "structure": {"cell": {"a": 8.614, "c": 7.066}, "sites": [["K", "4a", 0, 0, 0.25], ["K", "4b", 0, 0.5, 0.25], ["O", "8h", 0.22, 0.72, 0], ["O", "16k", 0.0665, 0.7507, 0]], "relaxed_in": "r²SCAN", "starting_structure": "a measured one from the Crystallography Open Database", "slab": {"atoms": 48, "thickness_A": 18.3, "surface_cell": {"a": 7.07, "b": 7.04, "gamma": 120.1}}}, "ground_state": {"method": "r²SCAN", "program": "dft", "energy_above_hull_meV_per_atom": 45, "magnetic_order": "antiferromagnetic"}, "run_times": {"this_property": ["The learned potential PET-OMat, first guess at the structure, which DFT may not use (16 atoms): 7 s on 4 vCPUs (Intel Xeon).", "The learned potential PET-OMat, screening and relaxations of candidate slabs, 3 runs (at most 96 atoms): from 58 s (1 face) to 6.3 min (12 faces) on 16 vCPUs, summing to 9.7 min.", "r²SCAN relaxation in a fixed cell, 6 runs (spin-polarised, cell with vacuum): from 24 s (32 atoms, 9 k-points, 6 steps) to 3.1 min (96 atoms, 6 k-points, 4 steps) on 16 vCPUs (Intel Xeon), summing to 8.7 min.", "r²SCAN single point, 8 runs (spin-polarised, cell with vacuum): from 15 s (32 atoms, 4 k-points) to 89 s (96 atoms, 6 k-points) on 16 vCPUs (Intel Xeon), summing to 6.1 min.", "r²SCAN single point, 4 runs (spin-polarised): from 17 s (16 atoms, 36 k-points) to 42 s (32 atoms, 4 k-points, cell with vacuum) on 4 vCPUs (Intel Xeon), summing to 1.8 min.", "r²SCAN single point with band energies, 3 runs (spin-polarised, cell with vacuum): from 57 s (48 atoms, 9 k-points, bands at 20 k-points) to 3.6 min (96 atoms, 6 k-points, bands at 17 k-points) on 16 vCPUs, summing to 6.5 min.", "r²SCAN single point with band energies (16 atoms, 3×3×3 k-mesh, bands at 1 k-point, spin-polarised): 12 s on 4 vCPUs (Intel Xeon).", "HSE06 single point with band energies (16 atoms, 3×3×3 k-mesh, bands at 3 k-points, spin-polarised): 30 s on 16 vCPUs (Intel Xeon).", "HSE06 single point, 3 runs (4 k-points, spin-polarised, cell with vacuum): from 70 s (32 atoms) to 3.3 min (64 atoms) on 16 vCPUs (Intel Xeon), summing to 5.6 min.", "Together these used 10 vCPU-hours.", "These runs were for 3 cuts of its faces together."]}}